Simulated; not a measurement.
{"film": "NbSi2", "face": "NbSi₂(10-12)", "precursor": "NbH3Cp2", "co_reactants": ["SiH2I2"], "abbreviations": {"CpH": "cyclopentadiene, C5H6", "Cp": "cyclopentadienyl, C5H5"}, "about": "A calculated cycle of thermal atomic layer deposition (ALD), in growth on one face of the film itself, so it says nothing of nucleation on another material. Its values are calculated, and use a measurement only where they say so. The precursor and the process may never have been tried, and volatility wasn't calculated. * marks an adsorbed species, (g) a gas and (s) a solid. Formulas show which atoms are joined, and no multiple bonds.", "caveat": "In rev-vdW-DF2's tests of this slab with Cl, CO and an adatom, a finer k-mesh than the energies' moved an energy of adsorption by up to 0.006 eV (0.5%), a wider cell (where the site was the same) by 0.01 eV (1.0%), and more held layers by 0.03 eV (2.5%), where the percentages are of those energies' mean size.", "series": ["Thermal ALD on NbSi₂(10-12) with SiH2I2, in which the metal's precursor changes", "Thermal ALD on NbSi₂(10-12) from NbH3Cp2, in which the co-reactant changes", "Thermal ALD from NbH3Cp2 and SiH2I2, in which the film or its face changes"], "conditions": "NbH3Cp2 at 10 Pa for 2 s, then SiH2I2 at 100 Pa for 10 s, each followed by 5 s in vacuum.", "method": {"slab": "The slab was cut from the crystal at rev-vdW-DF2's lattice (a = 4.810, c = 6.607 Å), and is 7.6 Å thick, with its lowest 52% of atoms held and Si outermost. In rev-vdW-DF2 it had the lowest surface energy, by only 1 to 3%, of 24 endings of 6 low-index faces that aren't polar, each in its smallest cell, at chemical potentials midway between those of the film's equilibria with its two neighbouring solids.", "dft": "Plane-wave PAW DFT in our DFT code. Each adsorbed fragment and each step was calculated alone on a slab about 11 to 14 Å wide. Learned potentials proposed poses and paths, and rev-vdW-DF2 gave the structures and the adsorbates' harmonic vibrations. r²SCAN+rVV10, optB88-vdW and RPBE are single points on those. optB88-vdW is close kin to rev-vdW-DF2, so their agreement shows little. RPBE has no dispersion, and can leave a molecule unbound on those structures, which acts as a false barrier to its landing, so its kinetics means little for bulky precursors.", "network": "The steps were listed by rule: the loss of each ligand, the scissions of small fragments, chosen transfers of H and of ligands, and the ways to volatile products. A step outside that list may be faster. A metal complex or silane that any of our cycles doses is taken only in the pose in which it lands, even where a step makes it on the face. Some have a form that is lower by 0.2 to about 2 eV, so such a step can be far too slow. A larger ligand breaks down only by the one or two routes that a rough search with the learned potential PET-MAD found easiest, and takes H in one order. That choice matters: for one Ru precursor, adding other cycles' carbon fragments cut the growth 7 to 600 times, and the precursor's own deposition thousands of times.", "rates": "Harmonic transition-state theory, on the adsorbates' own modes less a saddle's lowest, with those under 50 cm⁻¹ raised to that, and ideal gases with their full entropy. There's no tunnelling, and equivalent paths count once. Diffusion and a molecule's landing in its adsorbed state are assumed to have no barrier. An atom joins or leaves a solid, with no barrier, as a bare adatom. On a flat face a lone one usually lies well above the solid, so the last ligand may leave more easily at a real step or island. A metal atom can also do so with one of the face's O, as at a kink, and in a further run with one halogen. Either can give etching, which may or may not be real. Where DFT's layers of a compound film's own elements, or of Al or Zn, gather into islands, atoms also pass straight between those and the solids, which can speed etching as well as growth, though a step's values are a lone adatom's. Other atoms first have to leave theirs.", "simulation": "Our own mean-field rate equations, with 15 sites a nm² and nothing fitted to measurements, ran from the clean face for up to 100 cycles. Residues can go on building up for thousands, so even a growth that isn't marked as still changing may later fall, or stop. By-products never return, one with a metal, Si or B but no C or H leaves no faster than its vapour pressure in that functional allows (where it isn't also a reactant, and the calculated solids and 100 Pa of O2 can make it up; RPBE's is often many powers of ten above the others', and can give false etching), and the face keeps its structure. In a cycle, residues stay on top and block the face, and a solid that their chemical potentials favour is only noted. The precursor was also run by itself, on the steps that all its cycles on this face share, and once more with its metal's carbides, nitrides, oxides and phosphides free to grow and one atomic layer of the film within reach. Any carbon of its own can also become graphite, with no barrier, in a third such run, and in no other. In those three its own O, and its N except on a nitride, are crowded as its other fragments are. No other solid has a surface of its own, so the model can miss the growth of an oxide that ends a real window. The cycles ended sooner only where they repeated exactly, or were very slow to integrate. Any others are marked as still changing if their deposit varied by over 5% plus 0.005 atoms a nm² in the last 30, unless they swing. A swing's mean can depend on the time steps. The metal and each calculated compound of the film's two elements can grow, with no barrier to nucleation or to mixing, though a bare metal atom reaches a compound only through its pure solid, and one atomic layer of the earlier film can react in each cycle, or in the whole of a reactant's run by itself. Many windows rest on that depth. Si or B that nothing takes up stays adsorbed, so its dose limits itself by assumption. Bare foreign adatoms that are under 1e-20 a site name no solid, unless the face also holds islands of them, or bare carbon chains.", "crowding": "A fragment's binding weakens as in DFT's layers of it, or of one with the same two or more atoms other than H, and steeply beyond the densest, which a small cell can make too sharp for a large ligand. Any other, and NH3, is raised by the layer's spreading pressure times its van der Waals footprint, and if it's volatile by at most its binding. Any attraction in DFT's layers is left out, unless single atoms gather into islands. A gas with a calculated vapour pressure counts as volatile above 1e-4 Pa, a sharp switch that can itself start or stop the growth. Only this cycle's own layers lend their curves, so another cycle on this face may crowd the same fragment differently. A molecule that may lie on top of the layer takes almost no room, so one that evaporates slowly can pile up past a layer. A metal complex's saddle is raised as its reactants are, and any other by the mean of its two sides. There are no hydrogen bonds between unlike species, so NH3 and H2O are hindered too much. In 5678 of our rev-vdW-DF2 calculations of a fragment or a saddle in a layer of another, made after this rule was chosen, the mean rise was 0.52 eV, and 0.80 eV by this rule, whose mean error was 0.50 eV (77% of the rises' mean size). 40% of those layers were of O, CO, Cl or F, and 75% on pure metals. A full layer can jam, since a step's products need their whole size in it, which can give a false lack of growth. Growth can be very sensitive to those sizes: making one residue 7% smaller cut one cycle's a hundredfold, and giving fragments that differ only in H their own sizes, in place of one, moved some onsets by over 200 K, in several functionals alike. The model also assumes that H crowds only H, that bare metal atoms crowd only each other, that a co-reactant's own O, N, halogen, Si, B, Al or Zn species crowd only each other (but for O beside a halide or oxide precursor), and that all the rest crowd each other. In DFT's layers those groups do crowd each other. The assumption stands in for a real layer's defects and for reactions on top of it, so the groups' amounts can add up to more than a real face holds. One further run has a single group. Where a layer was calculated in two cells, and its lone fragment binds more strongly in the wider one than in the narrower, that gain is left out, as is any smaller repulsion."}, "checks_against_measurements": ["This model missed our pass mark against published processes (70% of each outcome right, and temperatures within 50 K, better than guessing their median and 75% in order). So did an earlier version, whose cases guided its changes. It ran at its own doses, on flat faces, and is fitted to no case, but wasn't built blind to any. Growth counted, self-limited or not, at any temperature that the paper tried, unless one foreign solid stayed favoured. The figures are rev-vdW-DF2's. Its new cases are too few for a pass. Of 6 processes that grew the metal, it grew it in 3, but all of those are just old cases with one more dose. In 6 that grew an oxide or a nitride, it grew no metal, but nothing else either. For 7 precursors, its temperatures of decomposition were a mean 219 K from the published ones (42% of the absolute temperature; +162 K with its sign), or 120 K (23%; +40 K) if their carbon can become graphite, against 85 K for guessing their median. Many of the published ones are only upper bounds, and one is disputed. On the old cases, which are no test of the changes, it grew the metal in 19 of the 24 that did (RPBE in 4, and rev-vdW-DF2 in 2 if every adsorbate crowds every other), and wrongly in 3 of the 11 that didn't. It was off by 78 K (16%; +58 K) in 18 lowest reported temperatures of growth, against 47 K for guessing, and by 267 K (50%; +255 K) in 8 of decomposition, or 126 K (24%; +37 K) with graphite, against 86 K. Temperatures outside 50 to 650 °C count as those ends, and without graphite 9 of the 15 precursors didn't decompose below 650 °C. Most of the processes that grew the metal burn the ligands of Ru, Rh or Ir, and none confirms the model's growth from a chloride, or of a silicide or an aluminide.", "Against the tabulated enthalpies of 26 whole reactions of 12 precursors (halides, carbonyls and RuO₄), for each molecule of precursor, the mean absolute error was 1.57 eV (47% of the mean size) in rev-vdW-DF2, 1.59 (47%) in r²SCAN+rVV10, 1.94 (57%) in optB88-vdW and 1.76 (52%) in RPBE. Every one was too far uphill in every method, so the methods' spread doesn't show this error. VASP repeated three of them in all but RPBE, and was a further 0.05 to 0.36 eV uphill (2% to 13% of the error). In rev-vdW-DF2, 93 differences between them of over 0.3 eV (5.1 on average) were 15% off, and 95% had the right sign. So rev-vdW-DF2 missed our pass mark (0.5 eV and 15%). For 3 that burn two precursors' ligands, the mean absolute error was 5.53 eV (8.9% of the mean size) in rev-vdW-DF2, 4.46 (7.1%) in r²SCAN+rVV10, 5.67 (9.1%) in optB88-vdW and 4.88 (7.8%) in RPBE. So rev-vdW-DF2 missed our pass mark (the same).", "Against 15 barriers of small molecules on Ru, Rh, Ir and NiAl, derived from measurements (three are those of functionals that match molecular beams, one of them RPBE), the mean absolute error was 0.41 eV (46% of the mean size) in rev-vdW-DF2, 0.50 (55%) in r²SCAN+rVV10, 0.35 (39%) in optB88-vdW and 0.16 (18%) in RPBE. On average rev-vdW-DF2 put the 7 from the gas 0.56 eV (77%) too low, the 5 splittings on the surface 0.29 eV (31%) too low and the 3 recombinations 0.28 eV (22%) too high. In rev-vdW-DF2, 29 differences between them of over 0.2 eV (0.87 on average) were 58% off, and 86% had the right sign. So rev-vdW-DF2 missed our pass mark (0.2 eV and 25%, with differences under 50% off and 85% right in sign). RPBE met it. Trends between faces are barely tested. No measured case had a halogen, a precursor or a large ligand, or was on Mo or a silicide.", "Against 9 binding energies of H, O and small molecules on Ru, Rh and Ir, derived from measurements, the mean absolute error was 0.33 eV (29% of the mean size) in rev-vdW-DF2, 0.49 (43%) in r²SCAN+rVV10, 0.33 (29%) in optB88-vdW and 0.29 (25%) in RPBE. In rev-vdW-DF2, all of them were too strong. RPBE's error is mostly that of NH₃ and two alkanes, which it binds too weakly or not at all. In rev-vdW-DF2, 7 differences between them of over 0.2 eV (0.61 on average) were 25% off, and 100% had the right sign. So rev-vdW-DF2 missed our pass mark (0.2 eV and 25%, with differences under 50% off and 85% right in sign). Trends between faces are barely tested. No measured case had a halogen, a precursor or a large ligand, or was on Mo or a compound."], "this_network": {"fragments": 93, "steps": {"with a saddle": 120, "with no saddle on their lowest proposed path": 4, "with an estimated top": 6}, "layers": 13}, "how_steps_are_given": "Each functional's list is the reaction energy and the barrier (electronic, in eV), and log10 of the rate constant per second at 200, 300 and 400 °C. All are for the bare face, and count from reactants that lie apart, so crowding changes them. A rate is the constant times each reactant's coverage, and a landing's is for one site at its dose's pressure. The bonds and the prefactor are rev-vdW-DF2's, and the prefactor goes with the electronic barrier at 300 °C. The lists of fastest steps rank only scissions, chosen transfers and desorption, and not additions or most other reverse steps, which may be faster.", "cycle": {"simulation": "rev-vdW-DF2's at 400 °C", "outcome": "no growth of NbSi2, with solid SiC favoured", "route": "A closed route for one unit of film, which doesn't run at any useful rate. It's pieced together from the commonest steps in any of that simulation's cycles, with a preference for taking up a co-reactant and for ordinary by-products.", "net": {"reaction": "NbH3Cp2(g) + 10/3 SiH2I2(g) → NbSi2(s) + CpH(g) + 5/3 CH3CCH(g) + 4/3 SiI2(g) + 3/2 H2(g) + 4 HI(g)", "electronic energy, and free energy at 200, 300 and 400 °C with each gas at 1 bar, in eV": {"rev-vdW-DF2": [5.56, 1.78, 1.04, 0.3], "r²SCAN+rVV10": [6.46, 2.68, 1.94, 1.2], "optB88-vdW": [5.92, 2.14, 1.4, 0.66], "RPBE": [5.01, 1.23, 0.49, -0.25]}, "agreement": "The functionals agree on the sign at 300 °C, where they differ by up to 1.45 eV, or 119% of its mean size.", "by_other_methods": {"about": "Enthalpy at 298 K, partly from measurement. The gases and the solid's free atoms are in each method, in Gaussians, with rev-vdW-DF2's vibrations. The atoms condense by their elements' measured enthalpies of sublimation (CRC Handbook, 2000), and a compound forms from its elements in rev-vdW-DF2. It has no spin–orbit coupling, whose lowering of a heavy atom would put deposition further downhill. No rate or simulation uses it. Against the tabulated enthalpies of 12 reductions of gaseous halides and oxides by H₂, the mean absolute error was 0.46 eV (20% of the mean size) in ωB97M-V, 0.55 (23%) in ωB97M(2) and 0.35 (15%) in CCSD(T). So ωB97M-V missed our pass mark (0.5 eV and 15%). On the 26 reactions by which the slabs' methods were checked, the mean absolute error was 0.72 eV (21% of the mean size) in ωB97M-V, 0.85 (25%) in ωB97M(2) and 0.32 (9.4%) in CCSD(T). On the 3 that burn ligands, the mean absolute error was 1.68 eV (2.7% of the mean size) in ωB97M-V, 1.68 (2.7%) in ωB97M(2) and 0.32 (2.1%) in CCSD(T) (on the 1 that gave a value). No scored case had Rh or Ir.", "enthalpy_at_25_°C_eV": {"CCSD(T)": 5.28, "ωB97M-V": 5.13, "ωB97M(2)": 5.61}}}, "doses": [{"dose": "NbH3Cp2", "sum": "NbH3Cp2(g) → Nb(cyclo[CCHCHCHCH])* + CpH(g) + 3/2 H2(g)", "steps": [{"step": "NbH3Cp2(g) → NbH3Cp2*", "rev-vdW-DF2": [-1.51, 0.0, 3.7, 3.7, 3.7], "r²SCAN+rVV10": [-1.64, 0.0, 3.7, 3.7, 3.7], "optB88-vdW": [-1.54, 0.0, 3.7, 3.7, 3.7], "RPBE": [-0.16, 0.0, 0.2, 0.1, 0.1]}, {"step": "NbH3Cp2* → NbH3(Cp)* + (Cp)*", "rev-vdW-DF2": [-1.43, 0.37, 8.8, 9.3, 9.7], "r²SCAN+rVV10": [-1.52, 0.46, 7.9, 8.6, 9.1], "optB88-vdW": [-1.28, 0.44, 8.1, 8.8, 9.3], "RPBE": [-1.0, 0.71, 5.1, 6.3, 7.2], "bonds_at_the_saddle": "Nb–C 2.73 Å", "log10_prefactor": 12.6}, {"step": "NbH3(Cp)* → NbH2(Cp)* + H*", "rev-vdW-DF2": [-0.58, 0.31, 10.4, 10.9, 11.3], "r²SCAN+rVV10": [-0.65, 0.33, 10.1, 10.7, 11.1], "optB88-vdW": [-0.59, 0.31, 10.4, 10.9, 11.3], "RPBE": [-0.6, 0.29, 10.5, 11.0, 11.4], "bonds_at_the_saddle": "Nb–H 2.59 Å", "log10_prefactor": 13.6}, {"step": "NbH2(Cp)* → NbH(Cp)* + H*", "rev-vdW-DF2": [-0.22, 0.25, 10.7, 11.2, 11.5], "r²SCAN+rVV10": [-0.32, 0.14, 12.0, 12.2, 12.4], "optB88-vdW": [-0.18, 0.28, 10.4, 10.9, 11.3], "RPBE": [-0.41, 0.07, 12.7, 12.8, 12.8], "bonds_at_the_saddle": "Nb–H 2.45 Å", "log10_prefactor": 13.4}, {"step": "NbH(Cp)* → Nb(Cp)* + H*", "rev-vdW-DF2": [-0.06, 0.54, 8.1, 9.1, 9.7], "r²SCAN+rVV10": [-0.1, 0.59, 7.6, 8.6, 9.3], "optB88-vdW": [-0.03, 0.56, 7.9, 8.8, 9.5], "RPBE": [-0.1, 0.51, 8.4, 9.3, 9.9], "bonds_at_the_saddle": "Nb–H 2.56 Å", "log10_prefactor": 13.8}, {"step": "Nb(Cp)* → Nb(cyclo[CCHCHCHCH])* + H*", "rev-vdW-DF2": [0.16, 1.55, -2.4, 0.1, 2.0], "r²SCAN+rVV10": [0.12, 1.67, -3.8, -1.0, 1.0], "optB88-vdW": [0.2, 1.66, -3.7, -0.9, 1.1], "RPBE": [0.36, 1.77, -4.8, -1.8, 0.3], "bonds_at_the_saddle": "C–H 1.71 Å", "log10_prefactor": 13.8}, {"step": "(Cp)* + H* → CpH*", "rev-vdW-DF2": [-0.03, 0.97, 2.8, 4.6, 5.8], "r²SCAN+rVV10": [-0.02, 0.99, 2.6, 4.4, 5.7], "optB88-vdW": [-0.03, 0.98, 2.6, 4.4, 5.7], "RPBE": [0.03, 0.9, 3.5, 5.2, 6.3], "bonds_at_the_saddle": "C–H 1.43 Å", "log10_prefactor": 13.1}, {"step": "CpH* → CpH(g)", "rev-vdW-DF2": [1.39, 1.39, 4.2, 6.6, 8.3], "r²SCAN+rVV10": [1.61, 1.61, 1.9, 4.7, 6.7], "optB88-vdW": [1.34, 1.34, 4.7, 7.1, 8.7], "RPBE": [0.25, 0.25, 13.0, 13.1, 13.1], "log10_prefactor": 18.9}, {"step": "2 H* → H2*", "times": "3/2", "note": "Its top is the highest of several saddles.", "rev-vdW-DF2": [0.68, 1.35, -0.7, 1.9, 3.7], "r²SCAN+rVV10": [0.78, 1.51, -2.5, 0.4, 2.5], "optB88-vdW": [0.68, 1.31, -0.3, 2.2, 4.0], "RPBE": [0.61, 0.1, 2.6, 4.3], "bonds_at_the_saddle": "H–H 0.77 Å", "log10_prefactor": 13.7}, {"step": "H2* → H2(g)", "times": "3/2", "rev-vdW-DF2": [0.23, 0.23, 13.0, 13.1, 13.1], "r²SCAN+rVV10": [0.3, 0.3, 12.4, 12.8, 13.1], "optB88-vdW": [0.16, 0.16, 13.0, 13.1, 13.1], "RPBE": [0.02, 0.02, 13.0, 13.1, 13.1], "log10_prefactor": 15.1}]}, {"dose": "SiH2I2", "sum": "Nb(cyclo[CCHCHCHCH])* + 10/3 SiH2I2(g) → NbSi2(s) + 5/3 CH3CCH(g) + 4/3 SiI2(g) + 4 HI(g)", "steps": [{"step": "Nb(cyclo[CCHCHCHCH])* → Nb* + cyclo[CCHCHCHCH]*", "note": "Its top is the highest of several saddles.", "rev-vdW-DF2": [1.46, 2.76, -15.9, -10.8, -7.2], "r²SCAN+rVV10": [1.2, 2.89, -17.2, -11.9, -8.2], "optB88-vdW": [1.45, 2.73, -15.5, -10.5, -7.0], "RPBE": [1.72, 2.91, -17.4, -12.1, -8.3], "bonds_at_the_saddle": "Nb–C 3.70 Å", "log10_prefactor": 13.5}, {"step": "cyclo[CCHCHCHCH]* → cyclo[CCCHCHCH]* + H*", "rev-vdW-DF2": [-0.41, 1.01, 4.5, 6.0, 7.1], "r²SCAN+rVV10": [-0.51, 1.19, 2.6, 4.5, 5.8], "optB88-vdW": [-0.38, 1.08, 3.8, 5.5, 6.6], "RPBE": [-0.28, 1.09, 3.7, 5.3, 6.6], "bonds_at_the_saddle": "C–H 1.56 Å", "log10_prefactor": 15.0}, {"step": "cyclo[CCCHCHCH]* → CHCHCHCC*", "rev-vdW-DF2": [-0.07, 1.82, -4.8, -1.5, 0.8], "r²SCAN+rVV10": [0.08, 2.07, -7.4, -3.7, -1.0], "optB88-vdW": [-0.06, 1.74, -3.9, -0.8, 1.4], "RPBE": [0.18, 1.68, -3.2, -0.2, 1.9], "bonds_at_the_saddle": "C–C 2.32 Å", "log10_prefactor": 14.5}, {"step": "CHCHCHCC* → CHCC* + C2H2*", "rev-vdW-DF2": [0.37, 1.68, -3.7, -0.7, 1.5], "r²SCAN+rVV10": [0.25, 1.77, -4.7, -1.5, 0.8], "optB88-vdW": [0.29, 1.68, -3.8, -0.7, 1.4], "RPBE": [0.23, 1.63, -3.1, -0.2, 1.9], "bonds_at_the_saddle": "C–C 2.24 Å", "log10_prefactor": 14.1}, {"step": "SiH2I2(g) → SiH2I2*", "times": "10/3", "rev-vdW-DF2": [-1.57, 0.0, 4.7, 4.6, 4.6], "r²SCAN+rVV10": [-1.6, 0.0, 4.7, 4.6, 4.6], "optB88-vdW": [-1.5, 0.0, 4.7, 4.6, 4.6], "RPBE": [-0.36, 0.0, 4.0, 3.6, 3.3]}, {"step": "SiH2I2* → SiHI* + H* + I*, with no saddle by assumption", "times": "10/3", "note": "Many starts of SiH2I2* fell apart as they relaxed on the learned potential PET-MAD, so the simulation lets it split and rejoin with no saddle, beside any path that has one. DFT didn't test that.", "reaction_energy_eV": {"rev-vdW-DF2": -1.01, "r²SCAN+rVV10": -1.11, "optB88-vdW": -0.87, "RPBE": -1.03}}, {"step": "C2H2* → 2 CH*", "times": "1/3", "rev-vdW-DF2": [-0.37, 0.76, 5.8, 7.1, 8.1], "r²SCAN+rVV10": [-0.37, 0.94, 3.9, 5.5, 6.7], "optB88-vdW": [-0.4, 0.82, 5.2, 6.7, 7.7], "RPBE": [-0.22, 0.94, 4.0, 5.6, 6.8], "bonds_at_the_saddle": "C–C 1.82 Å", "log10_prefactor": 13.9}, {"step": "C2H2* → CHC* + H*", "times": "2/3", "rev-vdW-DF2": [-0.17, 0.88, 5.1, 6.5, 7.5], "r²SCAN+rVV10": [-0.12, 1.09, 2.9, 4.7, 5.9], "optB88-vdW": [-0.15, 0.97, 4.1, 5.7, 6.8], "RPBE": [0.01, 1.08, 3.0, 4.8, 6.0], "bonds_at_the_saddle": "C–H 1.50 Å", "log10_prefactor": 14.2}, {"step": "SiHI* → SiI* + H*", "times": "10/3", "rev-vdW-DF2": [-0.45, 0.02, 13.0, 13.1, 13.1], "r²SCAN+rVV10": [-0.53, 0.03, 13.0, 13.1, 13.1], "optB88-vdW": [-0.45, 0.04, 13.0, 13.0, 13.1], "RPBE": [-0.45, 0.02, 13.0, 13.1, 13.1], "bonds_at_the_saddle": "Si–H 1.94 Å", "log10_prefactor": 13.3}, {"step": "CHC* → C2* + H*", "times": "2/3", "rev-vdW-DF2": [0.69, 1.63, -2.4, 0.4, 2.3], "r²SCAN+rVV10": [0.72, 1.78, -3.9, -0.9, 1.2], "optB88-vdW": [0.74, 1.67, -2.8, 0.0, 2.0], "RPBE": [0.78, 1.72, -3.3, -0.4, 1.7], "bonds_at_the_saddle": "C–H 1.58 Å", "log10_prefactor": 14.7}, {"step": "SiI* → Si* + I*", "times": "2", "rev-vdW-DF2": [-0.25, 0.42, 7.8, 8.6, 9.2], "r²SCAN+rVV10": [-0.26, 0.51, 6.9, 7.9, 8.5], "optB88-vdW": [-0.29, 0.44, 7.6, 8.5, 9.0], "RPBE": [-0.15, 0.56, 6.4, 7.4, 8.1], "bonds_at_the_saddle": "Si–I 2.62 Å", "log10_prefactor": 12.3}, {"step": "SiI* + I* → SiI2*", "times": "4/3", "rev-vdW-DF2": [0.95, 1.02, 2.0, 3.9, 5.3], "r²SCAN+rVV10": [0.89, 1.15, 0.7, 2.8, 4.3], "optB88-vdW": [0.92, 0.96, 2.7, 4.5, 5.8], "RPBE": [0.94, 0.99, 2.4, 4.2, 5.5], "bonds_at_the_saddle": "I–Si 2.88 Å", "log10_prefactor": 12.9}, {"step": "SiI2* → SiI2(g)", "times": "4/3", "rev-vdW-DF2": [2.43, 2.43, -7.7, -3.4, -0.4], "r²SCAN+rVV10": [2.86, 2.86, -12.3, -7.2, -3.6], "optB88-vdW": [2.29, 2.29, -6.3, -2.2, 0.6], "RPBE": [1.46, 1.46, 2.6, 5.1, 6.8], "log10_prefactor": 17.9}, {"step": "C2* + CH* → CHCC*", "times": "2/3", "rev-vdW-DF2": [-0.43, 0.94, 2.9, 4.6, 5.8], "r²SCAN+rVV10": [-0.39, 1.03, 1.9, 3.8, 5.2], "optB88-vdW": [-0.46, 0.93, 3.0, 4.7, 5.9], "RPBE": [-0.4, 0.99, 2.3, 4.2, 5.5], "bonds_at_the_saddle": "C–C 2.00 Å", "log10_prefactor": 12.9}, {"step": "CHCC* + H* → CH2CC*", "times": "5/3", "rev-vdW-DF2": [0.15, 0.98, 2.0, 3.8, 5.1], "r²SCAN+rVV10": [0.19, 1.12, 0.5, 2.5, 4.0], "optB88-vdW": [0.2, 1.08, 1.0, 3.0, 4.3], "RPBE": [0.13, 0.99, 1.9, 3.7, 5.0], "bonds_at_the_saddle": "C–H 1.66 Å", "log10_prefactor": 12.4}, {"step": "CH2CC* + H* → CH3CC*", "times": "5/3", "rev-vdW-DF2": [-0.23, 0.95, 3.5, 5.3, 6.5], "r²SCAN+rVV10": [-0.21, 1.01, 2.8, 4.7, 6.0], "optB88-vdW": [-0.32, 0.93, 3.7, 5.4, 6.6], "RPBE": [-0.52, 0.84, 4.7, 6.2, 7.3], "bonds_at_the_saddle": "C–H 1.68 Å", "log10_prefactor": 13.6}, {"step": "CH3CC* + H* → CH3CCH*", "times": "5/3", "rev-vdW-DF2": [0.16, 0.0, 2.3, 3.9], "r²SCAN+rVV10": [0.11, 1.43, -1.6, 1.0, 2.8], "optB88-vdW": [0.14, 1.37, -1.0, 1.5, 3.2], "RPBE": [-0.04, 1.33, -0.6, 1.8, 3.5], "bonds_at_the_saddle": "C–H 1.48 Å", "log10_prefactor": 13.5}, {"step": "CH3CCH* → CH3CCH(g)", "times": "5/3", "rev-vdW-DF2": [2.55, 2.55, -8.7, -4.1, -0.9], "r²SCAN+rVV10": [2.81, 2.81, -11.5, -6.5, -2.9], "optB88-vdW": [2.5, 2.5, -8.2, -3.7, -0.6], "RPBE": [1.76, 1.76, -0.3, 2.8, 5.0], "log10_prefactor": 18.3}, {"step": "H* + I* → HI*", "times": "4", "rev-vdW-DF2": [1.76, 1.87, -5.8, -2.4, 0.0], "r²SCAN+rVV10": [1.95, 1.95, -6.8, -3.1, -0.5], "optB88-vdW": [1.74, 1.84, -5.5, -2.2, 0.2], "RPBE": [1.63, 1.8, -5.1, -1.8, 0.5], "bonds_at_the_saddle": "I–H 1.71 Å", "log10_prefactor": 14.0}, {"step": "HI* → HI(g)", "times": "4", "rev-vdW-DF2": [0.38, 0.38, 11.3, 11.9, 12.2], "r²SCAN+rVV10": [0.39, 0.39, 11.2, 11.8, 12.1], "optB88-vdW": [0.38, 0.38, 11.3, 11.9, 12.2], "RPBE": [-0.09, 0.0, 13.0, 13.1, 13.1], "log10_prefactor": 15.2}, {"step": "Nb* → Nb(s)", "reaction_energy_eV": {"rev-vdW-DF2": -0.3, "r²SCAN+rVV10": 0.05, "optB88-vdW": -0.34, "RPBE": -0.16}}, {"step": "1/2 Nb(s) + Si* → 1/2 NbSi2(s)", "times": "2", "reaction_energy_eV": {"rev-vdW-DF2": -0.68, "r²SCAN+rVV10": -0.78, "optB88-vdW": -0.56, "RPBE": -0.66}}]}]}, "competing_reactions": {"fastest_steps_of_each_reactant_and_ligand": {"NbH3Cp2*": [{"step": "NbH3Cp2* → NbH3(cyclo[CCHCHCHCH])(Cp)* + H*", "rev-vdW-DF2": [-0.82, 0.33, 11.1, 11.4, 11.6], "r²SCAN+rVV10": [-0.92, 0.46, 9.6, 10.1, 10.6], "optB88-vdW": [-0.66, 0.48, 9.4, 10.0, 10.4], "RPBE": [-0.31, 0.83, 5.7, 7.0, 7.8], "bonds_at_the_saddle": "C–H 1.44 Å", "log10_prefactor": 14.2}, {"step": "NbH3Cp2* → NbH2Cp2* + H*", "rev-vdW-DF2": [-1.08, 0.28, 10.2, 10.6, 10.8], "r²SCAN+rVV10": [-1.2, 0.25, 10.6, 10.9, 11.1], "optB88-vdW": [-1.03, 0.42, 8.8, 9.4, 9.9], "RPBE": [-0.94, 0.78, 4.9, 6.2, 7.2], "bonds_at_the_saddle": "Nb–H 2.72 Å", "log10_prefactor": 13.1}, {"step": "NbH3Cp2* → NbH3(Cp)* + (Cp)*", "values": "as above"}, {"step": "NbH3Cp2* → NbH3Cp2(g)", "rev-vdW-DF2": [1.51, 1.51, 2.1, 4.8, 6.6], "r²SCAN+rVV10": [1.64, 1.64, 0.6, 3.5, 5.6], "optB88-vdW": [1.54, 1.54, 1.7, 4.4, 6.3], "RPBE": [0.16, 0.16, 13.0, 13.1, 13.1], "log10_prefactor": 18.0}], "SiH2I2*": [{"step": "SiH2I2* → SiHI* + H* + I*, with no saddle by assumption", "values": "as above"}, {"step": "SiH2I2* → SiH2I* + I*", "rev-vdW-DF2": [-0.83, 0.02, 12.3, 12.3, 12.3], "r²SCAN+rVV10": [-0.85, 0.0, 12.4, 12.4, 12.4], "optB88-vdW": [-0.69, 0.02, 12.2, 12.3, 12.3], "RPBE": [-0.81, 0.06, 11.8, 11.9, 12.0], "bonds_at_the_saddle": "I–Si 3.02 Å", "log10_prefactor": 12.4}, {"step": "SiH2I2* → SiHI2* + H*", "note": "Its lowest proposed path had no saddle. Any further barrier is the height of a pose on that path over the lowest one. In DFT further bonds parted beyond its top.", "rev-vdW-DF2": [-0.19, 0.44, 8.7, 9.4, 9.9], "r²SCAN+rVV10": [-0.16, 0.48, 8.4, 9.1, 9.7], "optB88-vdW": [-0.18, 0.52, 7.9, 8.7, 9.3], "RPBE": [-0.23, 0.31, 10.1, 10.6, 10.9], "log10_prefactor": 13.3}, {"step": "SiH2I2* → SiH2I2(g)", "rev-vdW-DF2": [1.57, 1.57, 0.8, 3.5, 5.4], "r²SCAN+rVV10": [1.6, 1.6, 0.4, 3.2, 5.1], "optB88-vdW": [1.5, 1.5, 1.5, 4.1, 5.9], "RPBE": [0.36, 0.36, 13.0, 13.1, 13.1], "log10_prefactor": 17.3}], "(Cp)*": [{"step": "(Cp)* → cyclo[CCHCHCHCH]* + H*", "rev-vdW-DF2": [-0.51, 0.97, 4.5, 6.1, 7.2], "r²SCAN+rVV10": [-0.63, 1.01, 4.1, 5.7, 6.9], "optB88-vdW": [-0.46, 0.99, 4.3, 5.9, 7.1], "RPBE": [-0.25, 0.86, 5.7, 7.1, 8.1], "bonds_at_the_saddle": "C–H 1.53 Å", "log10_prefactor": 14.6}, {"step": "(Cp)* → CHCHCHCHCH*", "rev-vdW-DF2": [-0.32, 1.23, 0.1, 2.3, 3.8], "r²SCAN+rVV10": [-0.26, -0.3, 1.9, 3.5], "optB88-vdW": [-0.27, 1.32, -0.9, 1.5, 3.1], "RPBE": [0.07, 1.54, -3.2, -0.4, 1.5], "bonds_at_the_saddle": "C–C 2.03 Å", "log10_prefactor": 13.1}]}, "the_precursor_alone": {"about": "One dose and purge of the precursor on the clean face at 400 °C, in rev-vdW-DF2's simulation.", "gases_given_off_less_taken_up_per_nm2": {"H2(g)": 5.9, "NbH3Cp2(g)": -1.9, "C2H2(g)": 0.31, "CpH(g)": 0.015, "SiH4(g)": 0.0076}, "left_on_each_nm2": {"Nb(cyclo[CCHCHCHCH])*": 1.9, "Si*": 1.5, "CHCHCHCC*": 0.96, "CCC*": 0.66, "cyclo[CH(Si)CHCHCHCH]*": 0.27, "cyclo[CCCHCHCH]*": 0.085}, "one_of_its_routes": "NbH3Cp2(g) → Nb(cyclo[CCHCHCHCH])* + CHCHCHCC* + 3 H2(g)", "steps": [{"step": "NbH3Cp2(g) → NbH3Cp2*", "values": "as above"}, {"step": "NbH3Cp2* → NbH3(cyclo[CCHCHCHCH])(Cp)* + H*", "values": "as above"}, {"step": "NbH3(cyclo[CCHCHCHCH])(Cp)* → NbH3(Cp)* + cyclo[CCHCHCHCH]*", "rev-vdW-DF2": [-1.11, 1.2, 1.2, 3.5, 5.1], "r²SCAN+rVV10": [-1.24, 1.38, -0.6, 2.0, 3.8], "optB88-vdW": [-1.07, 1.13, 2.1, 4.2, 5.7], "RPBE": [-0.93, 0.94, 4.1, 5.9, 7.1], "bonds_at_the_saddle": "Nb–C 3.06 Å", "log10_prefactor": 14.1}, {"step": "NbH3(Cp)* → NbH2(Cp)* + H*", "values": "as above"}, {"step": "NbH2(Cp)* → NbH(Cp)* + H*", "values": "as above"}, {"step": "NbH(Cp)* → Nb(Cp)* + H*", "values": "as above"}, {"step": "Nb(Cp)* → Nb(cyclo[CCHCHCHCH])* + H*", "values": "as above"}, {"step": "cyclo[CCHCHCHCH]* → cyclo[CCCHCHCH]* + H*", "values": "as above"}, {"step": "cyclo[CCCHCHCH]* → CHCHCHCC*", "values": "as above"}, {"step": "2 H* → H2*", "times": "3", "values": "as above"}, {"step": "H2* → H2(g)", "times": "3", "values": "as above"}]}, "by_thermodynamics": {"about": "Each reactant's most favourable overall reaction by itself or with the film, whatever its rate, among the calculated solids and this network's gases, by rev-vdW-DF2's free energy at 300 °C.", "NbH3Cp2": {"reaction": "3 NbSi2(s) + NbH3Cp2(g) → 4 NbC(s) + 6 SiC(s) + 13/2 H2(g)", "electronic energy, and free energy at 200, 300 and 400 °C with each gas at 1 bar, in eV": {"rev-vdW-DF2": [-4.3, -8.29, -8.86, -9.45], "r²SCAN+rVV10": [-4.55, -8.54, -9.11, -9.7], "optB88-vdW": [-5.25, -9.25, -9.82, -10.4], "RPBE": [-0.96, -4.95, -5.52, -6.11]}, "agreement": "The functionals agree on the sign at 300 °C, where they differ by up to 4.30 eV, or 52% of its mean size."}, "SiH2I2": {"reaction": "SiH2I2(g) → 1/2 Si(s) + 1/2 SiI4(g) + H2(g)", "electronic energy, and free energy at 200, 300 and 400 °C with each gas at 1 bar, in eV": {"rev-vdW-DF2": [-0.11, -0.29, -0.32, -0.35], "r²SCAN+rVV10": [-0.06, -0.24, -0.27, -0.3], "optB88-vdW": [-0.1, -0.27, -0.3, -0.34], "RPBE": [0.06, -0.11, -0.14, -0.17]}, "agreement": "The functionals agree on the sign at 300 °C, where they differ by up to 0.18 eV, or 70% of its mean size."}}, "decomposition_in_the_gas": {"method": "Single points in Gaussian bases in our DFT code, on PBE0-D3(BJ) structures, for the single steps that a search with the learned potential OrbMol-v2 found likeliest. Saddles have transition-state theory's rates, and bonds that break without one a ceiling, from rejoining at every collision. The rates are for 10 Pa of the vapour in 100 Pa of N2, and are forward ones alone, so less is lost where the products rejoin. Surfaces, chains and routes of several steps aren't counted, and can be far faster. Against 5 measured rates of silanes' and aluminium alkyls' eliminations at high pressure, the rates were off by a mean factor of 18.1 in ωB97M-V, 19.8 in PBE0-D3(BJ) and 86.0 in r²SCAN-D4. As free-energy barriers, in ωB97M-V, 8 differences between them of over 0.2 eV (0.68 on average) were 29% off, and 100% had the right sign. So ωB97M-V missed our pass mark (tenfold, with differences under 50% off and 85% right in sign). No transition metal's rate was checked, nor the slowing at low pressure. These rates aren't in the simulation.", "NbH3Cp2": {"fastest_at_400_°C": "NbH3Cp2 → NbHCp2 + H2", "doubts": ["Some of these results are doubtful; see the notes after them."], "log10 of a ceiling on the calculated channels' forward rate per second at 200, 300 and 400 °C": {"ωB97M-V": [6.1, 6.6, 6.7], "PBE0-D3(BJ)": [5.9, 6.5, 6.7], "r²SCAN-D4": [5.9, 6.5, 6.7], "ωB97M(2)": [5.7, 6.4, 6.7], "CCSD(T)": [5.7, 6.4, 6.7]}, "notes_on_the_results": {"doubts": ["The fastest channel, NbH3Cp2 → NbHCp2 + H2, needs a change of spin, so its real rate may be lower by many powers of ten."]}}, "SiH2I2": {"fastest_at_400_°C": "SiH2I2 → SiHI + HI", "log10 of the calculated channels' forward rate per second at 200, 300 and 400 °C": {"ωB97M-V": [-13.2, -8.7, -5.7], "PBE0-D3(BJ)": [-14.2, -9.5, -6.2], "r²SCAN-D4": [-14.1, -9.3, -6.1], "ωB97M(2)": [-13.8, -9.3, -6.1], "CCSD(T)": [-13.5, -9.0, -5.8]}}}}, "simulated_growth": {"about": "Simulated every 25 °C. Growth is the metal's atoms a nm² in the last cycle, and counts from 0.15. It's unlimited, as in chemical vapour deposition, if it's over 30 or if a dose of the precursor by itself still deposits over a quarter as much after 200 to 1,900 s of it, on the shared steps, which lack any traps or routes that this cycle's add. That deposit may then still be changing, by tenfold or more. What one reactant deposits otherwise is named at about that share, and etching is a net loss of the metal. Such rates assume an endless supply of gas. Self-limited growth needn't be saturated, since the cycle may clear the residues that stop a reactant by itself. A window is where growth is self-limited, the metal's share of the deposit is within 9 at.% of the film's, the precursor doesn't go on depositing with its residues, and no foreign solid is named. One is named only if it's favoured at the end of every dose (in unlimited growth, of the precursor's), among the elements and the incomplete set of compounds, nearly all binary, that were calculated. The face also has to hold over one atom a nm² of each of its foreign elements, even if only in whole ligands, so a solid may be favoured within a window too. Of several, the one that gains most for each of its atoms is named, though another may be more stable. Wherever growth passed those tests as self-limited, up to five cycles were also run with the precursor's dose 100 times as long, and likewise with that of any co-reactant with Al or Zn. The precursor's part of a deposit is its metal, and that co-reactant's is all the rest. Unless that part was then under 4.5 atoms a nm², or under 7.5 times the usual growth, whole runs followed with the dose 10 and 100 times as long, and one that swings gives its mean. A rise from one length to the next is steep if each usual dose's length adds over 0.15 atoms a nm², and over a quarter of the usual growth. Growth doesn't count as self-limited where that part passes 45 atoms a nm² (80 for the precursor on a metal, with a co-reactant of Si or B, or with one of Al or Zn where the precursor alone deposits under 0.15) with or after a steep rise, even if it then levels off. Where the hundredfold dose gave under 45, but over 13.5 and over 22.5 times the usual growth, a dose 1,000 times as long was run too, which counts only if its own rise is steep. All those runs start from the clean face, which a longer dose can poison sooner, so a rise can be missed. The amounts are given up to 400 °C, and not for the further runs. All four functionals put every checked deposition from a halide, a carbonyl or RuO4 too far uphill, by about half of its enthalpy's mean size, so a lack of growth, or etching, may be false even where they agree.", "doubt": "The precursor's carbon has no sink in the model's main runs, so any that stays shuts the face, and limits the growth by assumption. A lack of deposition by the precursor alone, or a window's upper end, is therefore no sign that it's stable. In the other limit, if its carbon can also become graphite with no barrier, which may be too easy, the precursor alone first goes on depositing at 625 °C in rev-vdW-DF2. Only bare C atoms and chains become graphite, so any other fragments can jam the face, and delay that by over 100 K. Near or below the simulated amounts of Nb(Cp)* and Si*, DFT's layers rebuild the face or react, so their saturation is unsure, and a real face may go on reacting.", "rev-vdW-DF2": {"outcomes": {"50 to 150 °C": "no growth of NbSi2", "175 to 650 °C": "no growth of NbSi2, with solid SiC favoured"}, "°C": [100, 150, 200, 250, 300, 350, 400], "Nb in a cycle": [0, 0, 0, 0, 0, 0, 0], "Si in a cycle": [0, 0, 0, 0, 0, 0, 0], "Nb from the precursor alone, with no sink for its carbon": [0, 0, 0, 0, 0, 0, 0], "Nb from the precursor alone, if its residues can form solids, and its carbon graphite, with no barrier": [0, 0, 0, 0, 0, 0, 0], "still_changing_in_the_last_cycle": "575 to 600 °C", "C left in broken ligands by its first dose": [13, 13, 13, 16, 20, 20, 18], "at_400_°C_where_the_cycles_give_no_growth": {"left_on_each_nm2": {"Si*": 9.1, "Nb(cyclo[CCHCHCHCH])*": 3.8, "SiI*": 0.59, "CCHCHC*": 0.073}, "most_limiting_step": "The face is still slowly filling with C, of which the doses remove less than they bring."}}, "r²SCAN+rVV10": {"outcomes": {"50 to 175 °C": "no growth of NbSi2", "200 to 650 °C": "no growth of NbSi2, with solid SiC favoured"}, "°C": [100, 150, 200, 250, 300, 350, 400], "Nb in a cycle": [0, 0, 0, 0, 0, 0, 0], "Si in a cycle": [0, 0, 0, 0, 0, 0, 0], "Nb from the precursor alone, with no sink for its carbon": [0, 0, 0, 0, 0, 0, 0], "Nb from the precursor alone, if its residues can form solids, and its carbon graphite, with no barrier": [0, 0, 0, 0, 0, 0, 0], "still_changing_in_the_last_cycle": "600 to 625 °C", "C left in broken ligands by its first dose": [14, 13, 13, 13, 18, 23, 21], "at_400_°C_where_the_cycles_give_no_growth": {"left_on_each_nm2": {"SiI*": 3.9, "Nb(cyclo[CCHCHCHCH])*": 3.9, "Si*": 2.1, "I*": 0.49}, "most_limiting_step": "The face is still slowly filling with C, of which the doses remove less than they bring."}}, "optB88-vdW": {"outcomes": {"50 to 125 °C": "no growth of NbSi2", "150 to 650 °C": "no growth of NbSi2, with solid SiC favoured"}, "°C": [100, 150, 200, 250, 300, 350, 400], "Nb in a cycle": [0, 0, 0, 0, 0, 0, 0], "Si in a cycle": [0, 0, 0, 0, 0, 0, 0], "Nb from the precursor alone, with no sink for its carbon": [0, 0, 0, 0, 0, 0, 0], "Nb from the precursor alone, if its residues can form solids, and its carbon graphite, with no barrier": [0, 0, 0, 0, 0, 0, 0], "still_changing_in_the_last_cycle": "550 to 575 °C", "C left in broken ligands by its first dose": [13, 12, 11, 10, 14, 17, 16], "at_400_°C_where_the_cycles_give_no_growth": {"left_on_each_nm2": {"Si*": 6.1, "Nb(cyclo[CCHCHCHCH])*": 3.7, "SiI*": 0.6, "I*": 0.3}, "most_limiting_step": "The face is still slowly filling with C, of which the doses remove less than they bring."}}, "RPBE": {"outcomes": {"50 to 500 °C": "no growth of NbSi2", "525 to 650 °C": "no growth of NbSi2, with solid SiC favoured"}, "°C": [100, 150, 200, 250, 300, 350, 400], "Nb in a cycle": [0, 0, -0.024, -0.013, 0, 0, 0], "Si in a cycle": [0, 0, -0.048, -0.025, 0, 0, 0], "Nb from the precursor alone, with no sink for its carbon": [0, 0, 0, 0, 0, 0, 0], "Nb from the precursor alone, if its residues can form solids, and its carbon graphite, with no barrier": [0, 0, 0, 0, 0, 0, 0], "C left in broken ligands by its first dose": [0, 0, 0, 0, 0, 0, 0], "at_400_°C_where_the_cycles_give_no_growth": {"left_on_each_nm2": {"Si*": 14}}}, "rev-vdW-DF2, if every adsorbate crowds every other": {"50 to 200 °C": "no growth of NbSi2", "225 °C": "no growth of NbSi2, with solid Nb6C5 favoured", "250 to 300 °C": "etching, with solid Nb6C5 favoured", "325 °C": "etching, with solid NbC favoured; a dose converts or removes nearly all of the main solid within reach, so the amounts may depend on that assumed depth", "350 °C": "etching, with solid Nb6C5 favoured", "375 to 425 °C": "etching", "450 to 500 °C": "no growth of NbSi2", "525 to 575 °C": "no growth of NbSi2, with solid SiC favoured", "600 °C": "no growth of NbSi2", "625 to 650 °C": "self-limited growth"}, "rev-vdW-DF2, if a metal atom can join or leave the film with one halogen, as at a kink": {"50 to 150 °C": "no growth of NbSi2", "175 to 650 °C": "no growth of NbSi2, with solid SiC favoured"}}, "one_simulated_cycle": {"about": "Cycle 100 of rev-vdW-DF2's simulation at 400 °C, on each nm². Only the largest amounts are given.", "doses": [{"dose": "NbH3Cp2", "gases_given_off_less_taken_up": {"SiI2(g)": 0.13}, "left_after_its_purge": {"Si*": 9.2, "Nb(cyclo[CCHCHCHCH])*": 3.8, "SiI*": 0.33, "CCHCHC*": 0.073}, "change_in_solids": {}}, {"dose": "SiH2I2", "gases_given_off_less_taken_up": {"SiH2I2(g)": -8000, "SiI2(g)": 8000, "H2(g)": 8000, "SiH3I(g)": 1.5, "HI(g)": 1.3, "I(g)": 0.12, "SiI4(g)": 0.096}, "left_after_its_purge": {"Si*": 9.1, "Nb(cyclo[CCHCHCHCH])*": 3.8, "SiI*": 0.59, "CCHCHC*": 0.073}, "change_in_solids": {}}]}, "simulated_window_up_to_400_°C": {"rev-vdW-DF2": "none", "r²SCAN+rVV10": "none", "optB88-vdW": "none", "RPBE": "none", "agreement": "No functional has one.", "rev-vdW-DF2, if every adsorbate crowds every other": "none", "rev-vdW-DF2, if a metal atom can join or leave the film with one halogen, as at a kink": "none"}}